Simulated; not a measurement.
{"material": "Ba3CrN3", "space_group": "P6_3/m (176)", "method": "Plane-wave PAW DFT in our DFT code, on a perfect, fully ordered crystal, which may really be disordered, or stable only at another pressure or temperature. The main method, r²SCAN, relaxed it at 0 K within its space group, and searched its primitive cell for a lower electronic or magnetic state. Its Fermi surface is in r²SCAN, PBEsol, LAK (the meta-GGA of Lebeda, Aschebrock and Kümmel), HSE06 and r²SCAN with spin–orbit coupling, all from that structure and any moments, with no further search. Spin–orbit coupling is left out unless it's named. The interpolated bands were cut into sheets at a row of energies, for a thermal mean at 295 K, and Chambers's formula was summed over the electrons' semiclassical orbits on them, without magnetic breakdown. Except in any section on phonons, the scattering isn't calculated. Every state is assumed to have either the same mean free path λ or the same relaxation time, whose size then cancels from the weak-field Hall coefficient. In r²SCAN with spin–orbit coupling the sheets are the program's coarser ones, since the run with the usual ones failed. The Hall tensors for assumed scattering in r²SCAN, PBEsol, LAK, HSE06 and r²SCAN with spin–orbit coupling, at 295 and 0 K, and any bands' parts of them, come instead from further runs, in which our own code summed the weak-field limit of Chambers's formula over the sheets' triangles, with no orbits. Those sheets were cut at the usual accuracy.", "definitions": "The Hall tensor R is that of E = (R B) × J, and is negative for electrons. Its mean is a third of its trace. The Hall density is 1/|eR|, from that mean, and counts the carriers only for a single round pocket. ρλ is the resistivity times an equal path, and its mean is that of the mean conductivity. The Hall mobility is the size of the mean R over the mean resistivity, so in an anisotropic metal it mixes directions. It's left out where the anisotropy is extreme, or puts it above the mobility for every choice of axes. The ballistic conductance is per area of the named plane. x lies along a, y in the plane of a and b, and z at right angles to both.", "tests": "Our tests, as shares of a Hall tensor's largest component (or of 0.5e-10 m³/C, if that is more), for assumed scattering: in the main method, finer meshes and sheets moved about 4,000 metals' tensors at 0 K by a median 0.3%, about one in 100 by over 10%, and the worst by 56%. Our own sum over the triangles stands in for the orbits where the usual sheets failed, where ρλ differs over tenfold between directions, or where the tensors at 0 and 295 K lie very far apart. In PBEsol, VASP with BoltzTraP2 repeated 131 cells of up to 8 atoms within a median 2.5% for equal paths and 5% for equal times, though a tenth were over about 20% off, and the worst 73%. The finer settings moved the mean transverse magnetoresistance at 100 T nm by a median 0.3% of itself and up to 20%, where it's over 0.001%. HSE06's k-mesh is twice as coarse as the others', and neither it nor the phonons' meshes were tested.", "lab_check": "Our Hall coefficients missed their lab check, which was fixed beforehand for equal paths. In 15 nonmagnetic compounds at room temperature, two of them silicides and none an aluminide, the main method's differed from the measured ones by a median 59%, with one sign wrong, and 5 of 14 elements' signs were wrong too. For equal times the compounds' differed by 57%, with no sign wrong. With the phonons' own scattering they differed by 39%, with no sign wrong, in the 14 that gave a value. Most of the measurements are of films or were read off figures, and three doubtful ones were left out. Other studies of three of our worst misses, which we looked for only afterwards, differ from those used by up to tenfold and lie nearer to ours, so these figures may overstate our errors up to twofold.", "doubts": ["Some of these results are doubtful; see the notes after them."], "with_the_phonons'_scattering": "Its phonons weren't calculated, so its stability is unchecked too.", "Hall_coefficient_at_295_K_for_assumed_scattering_1e-10_m3_C": {"PBEsol": {"equal_mean_free_paths": {"field along a": -4.96, "field along c": 494.0, "mean": 161.0}, "equal_relaxation_times": {"field along a": 12.0, "field along c": 535.0, "mean": 186.0}}, "LAK": {"equal_mean_free_paths": {"field along a": -3.51, "field along c": 533.0, "mean": 175.0}, "equal_relaxation_times": {"field along a": 18.5, "field along c": 582.0, "mean": 206.0}}, "HSE06": {"equal_mean_free_paths": {"field along a": -3.42, "field along c": 565.0, "mean": 186.0}, "equal_relaxation_times": {"field along a": 16.2, "field along c": 611.0, "mean": 215.0}}, "r²SCAN with spin–orbit coupling": {"equal_mean_free_paths": {"field along a": -16.6, "field along c": 474.0, "mean": 147.0}, "equal_relaxation_times": {"field along a": 21.5, "field along c": 539.0, "mean": 194.0}}}, "its_mean_for_equal_paths": {"sign": "All 5 methods with a value have it positive, though they share that assumption.", "range_across_methods_1e-10_m3_C": 39.0, "as_percent_of_their_mean_size": 23.0}, "from_that_mean": {"r²SCAN": {"sign": "as of holes", "Hall_density_1e22_per_cm3": 0.0383, "Hall_density_per_atom": 0.00897}, "PBEsol": {"sign": "as of holes", "Hall_density_1e22_per_cm3": 0.0387, "Hall_density_per_atom": 0.00907}, "LAK": {"sign": "as of holes", "Hall_density_1e22_per_cm3": 0.0356, "Hall_density_per_atom": 0.00834}, "HSE06": {"sign": "as of holes", "Hall_density_1e22_per_cm3": 0.0336, "Hall_density_per_atom": 0.00787}, "r²SCAN with spin–orbit coupling": {"sign": "as of holes", "Hall_density_1e22_per_cm3": 0.0425, "Hall_density_per_atom": 0.00995}}, "by_band_in_r²SCAN_for_equal_paths": {"about": "The bands near the Fermi level, upwards in energy, but for those with next to no part. Two that a screw axis sticks together on a face of the zone count as one.", "bands": [{"percent_of_the_conductivity": 100.0}]}, "magnetoresistance": {"about": "The rise of the resistivity in a field, in % and to no finer than 0.001, for equal paths. It depends only on the field times the path. A mean is over fields and currents along x, y and z. These values have no lab check.", "transverse_mean": {"PBEsol": {"100 T nm": 0.66, "1000 T nm": 48.0}, "LAK": {"100 T nm": 0.54, "1000 T nm": 43.0}, "r²SCAN with spin–orbit coupling": {"100 T nm": 2.7, "1000 T nm": 57.0}}, "longitudinal_mean": {"r²SCAN": {"100 T nm": 0.38, "1000 T nm": 24.0}, "PBEsol": {"100 T nm": 0.42, "1000 T nm": 25.0}, "LAK": {"100 T nm": 0.36, "1000 T nm": 23.0}, "HSE06": {"100 T nm": 0.38, "1000 T nm": 24.0}, "r²SCAN with spin–orbit coupling": {"100 T nm": 1.6, "1000 T nm": 14.0}}, "in_r²SCAN_at_100_T_nm": {"field along x": {"current along x": 0.57, "current along y": 1.7, "current along z": 0.001}, "field along y": {"current along x": 1.7, "current along y": 0.57, "current along z": 0.001}, "field along z": {"current along x": 0.042, "current along y": 0.043, "current along z": 0.0}}}, "Fermi_surface": {"r²SCAN": {"rho_lambda_1e-16_ohm_m2": {"along a": 1480.0, "along c": 39.9}, "mean_speed_1e5_m_s": 3.33, "ballistic_conductance_1e15_S_m2": {"(0001)": 0.129, "(10-10)": 0.0152, "(11-20)": 0.015, "(10-11)": 0.103}}, "PBEsol": {"rho_lambda_1e-16_ohm_m2": {"along a": 1190.0, "along c": 40.1, "mean": 113.0}, "mean_speed_1e5_m_s": 2.98, "ballistic_conductance_1e15_S_m2": {"(0001)": 0.129, "(10-10)": 0.0169, "(11-20)": 0.0168, "(10-11)": 0.103}}, "LAK": {"rho_lambda_1e-16_ohm_m2": {"along a": 1960.0, "along c": 39.7}, "mean_speed_1e5_m_s": 3.62, "ballistic_conductance_1e15_S_m2": {"(0001)": 0.129, "(10-10)": 0.0132, "(11-20)": 0.0131, "(10-11)": 0.103}}, "HSE06": {"rho_lambda_1e-16_ohm_m2": {"along a": 2130.0, "along c": 39.6, "mean": 115.0}, "mean_speed_1e5_m_s": 4.03, "ballistic_conductance_1e15_S_m2": {"(0001)": 0.129, "(10-10)": 0.0128, "(11-20)": 0.0126, "(10-11)": 0.103}}, "r²SCAN with spin–orbit coupling": {"rho_lambda_1e-16_ohm_m2": {"along a": 1350.0, "along c": 42.7, "mean": 121.0}, "mean_speed_1e5_m_s": 3.23, "ballistic_conductance_1e15_S_m2": {"(0001)": 0.12, "(10-10)": 0.0155, "(11-20)": 0.0153, "(10-11)": 0.0963}}}, "at_0_K": {"Hall_coefficient_1e-10_m3_C": {"PBEsol": {"equal_mean_free_paths": {"field along a": -5.09, "field along c": 482.0, "mean": 157.0}, "equal_relaxation_times": {"field along a": 12.2, "field along c": 530.0, "mean": 185.0}}, "LAK": {"equal_mean_free_paths": {"field along a": -3.5, "field along c": 533.0, "mean": 175.0}, "equal_relaxation_times": {"field along a": 18.5, "field along c": 578.0, "mean": 205.0}}, "HSE06": {"equal_mean_free_paths": {"field along a": -3.41, "field along c": 565.0, "mean": 186.0}, "equal_relaxation_times": {"field along a": 16.2, "field along c": 609.0, "mean": 214.0}}, "r²SCAN with spin–orbit coupling": {"equal_mean_free_paths": {"field along a": -12.6, "field along c": 481.0, "mean": 152.0}, "equal_relaxation_times": {"field along a": 23.6, "field along c": 534.0, "mean": 194.0}}}, "largest_change_of_a_component_with_finer_meshes_and_sheets_in_r²SCAN": {"equal_mean_free_paths": {"1e-10_m3_C": 0.37, "percent_of_the_largest_component": 0.1}, "equal_relaxation_times": {"1e-10_m3_C": 0.095, "percent_of_the_largest_component": 0.0}}}, "copper_calculated_likewise": {"Hall_coefficient_at_295_K_1e-10_m3_C": {"with_the_phonons'_scattering": {"r²SCAN": -0.399, "PBEsol": -0.389, "RPBE": -0.477}, "equal_mean_free_paths": {"PBEsol": -0.358, "LAK": -0.35, "HSE06": -0.375}, "equal_relaxation_times": {"PBEsol": -0.453, "LAK": -0.444, "HSE06": -0.472}}, "transverse_magnetoresistance_at_100_T_nm_percent": {"r²SCAN": 0.027, "PBEsol": 0.027, "LAK": 0.027, "HSE06": 0.028}}, "structure_in_r²SCAN": {"conventional_cell": {"lengths_A": [8.3439, 8.3439, 5.4422], "angles_deg": [90.0, 90.0, 120.0]}, "primitive_vectors_A": [[8.3439, 0.0, 0.0], [-4.1719, 7.226, 0.0], [0.0, 0.0, 5.4422]], "fractional_sites": [["Ba", 0.3616, 0.0794, 0.25], ["Ba", 0.9206, 0.2822, 0.25], ["Ba", 0.7178, 0.6384, 0.25], ["Ba", 0.6384, 0.9206, 0.75], ["Ba", 0.0794, 0.7178, 0.75], ["Ba", 0.2822, 0.3616, 0.75], ["Cr", 0.3333, 0.6667, 0.25], ["Cr", 0.6667, 0.3333, 0.75], ["N", 0.1353, 0.6801, 0.25], ["N", 0.3199, 0.4552, 0.25], ["N", 0.5448, 0.8647, 0.25], ["N", 0.8647, 0.3199, 0.75], ["N", 0.6801, 0.5448, 0.75], ["N", 0.4552, 0.1353, 0.75]]}, "notes_on_the_results": {"doubts": ["In r²SCAN the search found a spin-polarised state 6 meV an atom lower, with next to no net moment on any atom. It wasn't taken, so the values are those of the state without spin. r²SCAN tends to overstate metals' magnetism, so the real crystal may have no such state. That lower state has a gap of 0.38 eV on its k-mesh.", "For a field along at least one axis, the Hall coefficient's sign depends on the scattering.", "In r²SCAN its ρλ differs 37-fold between directions, so a polycrystal's Hall coefficient can lie far from this mean.", "In r²SCAN, PBEsol, LAK, HSE06 and r²SCAN with spin–orbit coupling it conducts so poorly in some direction that the Hall components with the current or the Hall voltage along it, and so their mean, may be numerically unsure."]}, "run_times": ["relaxation of the crystal in our DFT code, with no result as it ran out of memory: 629 s on 32 vCPUs (Intel Xeon).", "r²SCAN relaxation of the crystal, with a search for lower electronic states, in our DFT code (14 atoms): 975 s on 60 vCPUs (Intel Xeon).", "r²SCAN Fermi sheets at 0 K, with their orbits in a magnetic field, in our DFT code, 2 runs (14 atoms): 31 to 50 s each on 16 vCPUs (AMD EPYC).", "r²SCAN Fermi sheets at 295 K, with their orbits in a magnetic field, in our DFT code (14 atoms): 21 s on 16 vCPUs (AMD EPYC).", "PBEsol Fermi sheets at 295 K, with their orbits in a magnetic field, in our DFT code (14 atoms): 20 s on 16 vCPUs (AMD EPYC).", "PBEsol Fermi sheets at 0 K, with their orbits in a magnetic field, in our DFT code (14 atoms): 28 s on 16 vCPUs (AMD EPYC).", "LAK Fermi sheets at 295 K, with their orbits in a magnetic field, in our DFT code (14 atoms): 47 s on 16 vCPUs (AMD EPYC).", "LAK Fermi sheets at 0 K, with their orbits in a magnetic field, in our DFT code (14 atoms): 30 s on 16 vCPUs (Intel Xeon).", "HSE06 Fermi sheets at 295 K, with their orbits in a magnetic field, in our DFT code (14 atoms): 153 s on 16 vCPUs (AMD EPYC).", "HSE06 Fermi sheets at 0 K, with their orbits in a magnetic field, in our DFT code (14 atoms): 133 s on 16 vCPUs (AMD EPYC).", "r²SCAN with spin–orbit coupling Fermi sheets at 295 K, with their orbits in a magnetic field, in our DFT code, in which at least one calculation stopped for want of memory: 729 s on 16 vCPUs (AMD EPYC).", "r²SCAN with spin–orbit coupling Fermi sheets at 295 K, with their orbits in a magnetic field, in our DFT code (14 atoms): 152 s on 16 vCPUs (Intel Xeon).", "r²SCAN with spin–orbit coupling Fermi sheets at 0 K, with their orbits in a magnetic field, in our DFT code (14 atoms): 101 s on 16 vCPUs (AMD EPYC).", "r²SCAN Fermi sheets at 295 K, for the sum over their triangles, in our DFT code (14 atoms): 43 s on 16 vCPUs (AMD EPYC).", "PBEsol Fermi sheets at 295 K, for the sum over their triangles, in our DFT code (14 atoms): 78 s on 16 vCPUs (Intel Xeon).", "LAK Fermi sheets at 295 K, for the sum over their triangles, in our DFT code (14 atoms): 75 s on 16 vCPUs (AMD EPYC).", "HSE06 Fermi sheets at 295 K, for the sum over their triangles, in our DFT code (14 atoms): 1,101 s on 16 vCPUs (Intel Xeon).", "r²SCAN with spin–orbit coupling Fermi sheets at 295 K, for the sum over their triangles, in our DFT code (14 atoms): 1,207 s on 16 vCPUs (Intel Xeon).", "r²SCAN Fermi sheets at 0 K, for the sum over their triangles, in our DFT code (14 atoms): 142 s on 16 vCPUs (Intel Xeon)."]}